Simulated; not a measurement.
{"formula": "K2PtCl4", "space_group": "P4/mmm", "property": "band gap under pressure", "method": {"name": "r²SCAN+rVV10, from cells of slightly less and more volume with the shape and atoms relaxed, at 0 K", "program": "dft", "known_error": "In our tests of r²SCAN on nine mostly stiff crystals without moments, the gap's dE/d ln V was on average 1.0 eV from the measured one and its dE/dP 7 meV per GPa, though a soft crystal's error per GPa can be many times that."}, "notes": ["The slopes leave out spin–orbit coupling, which can change them.", "The remaining notes are on the crystal's structure and ground state.", "In our tests on compounds of Rh, Ir, Pd, Pt or Au with oxygen or a halogen, the gap in r²SCAN+rVV10 was typically 30 to 50% narrower than HSE06's, which may itself be too wide.", "With spin–orbit coupling a gap in r²SCAN+rVV10 is usually too narrow, so it needn't be nearer the real one than the gap without."], "caution": "Some of these results are doubtful; see the notes after them.", "structure": {"cell": {"a": 6.958, "c": 4.045}, "sites": [["K", "2e", 0, 0.5, 0.5], ["Pt", "1a", 0, 0, 0], ["Cl", "4j", 0.2351, 0.2351, 0]], "relaxed_in": "r²SCAN+rVV10", "starting_structure": "a measured one from the Crystallography Open Database"}, "values": {"gap_slope_with_pressure_meV_per_GPa": -98.8, "gap_slope_with_log_volume_eV": 1.72, "least_direct_gap_slope_with_log_volume_eV": 0.93, "hydrostatic_bulk_modulus_GPa": 17.4}, "ground_state": {"method": "r²SCAN+rVV10", "program": "dft", "energy_above_hull_meV_per_atom": 16, "band_gap_eV": 2.06, "band_gap_with_spin_orbit_eV": 1.84, "magnetic_order": "none"}, "notes_on_the_results": {"notes": ["With 2% less and more volume (steps of 0.02 in ln V), and the shape and atoms relaxed, the pressure changes by +0.36 and −0.34 GPa, which is a bulk modulus of 17.4 GPa. Each 1% of volume changes a by 0.30% and c by 0.40%.", "The r²SCAN+rVV10 gap changes by −37 meV when squeezed and by +32 meV when stretched, so dE/d ln V is 1.72 eV and dE/dP is −98.8 meV per GPa.", "The least direct gap changes by −20 meV when squeezed and by +17 meV when stretched, so its dE/d ln V is 0.93 eV and its dE/dP is −53.6 meV per GPa.", "A slope of under 1 eV in the volume is within the method's error, so even its sign is unsure."]}, "run_times": {"this_property": ["r²SCAN+rVV10 relaxation in a fixed cell, 7 runs (7 atoms, 192 k-points): from 6 s (1 step) to 11 s (3 steps) on 16 vCPUs (AMD EPYC), summing to 55 s.", "r²SCAN+rVV10 single point with band energies, 3 runs (7 atoms, 48 k-points, bands at 36 k-points): 9 to 12 s each on 4 vCPUs (AMD EPYC), summing to 32 s.", "Together these used 17 vCPU-minutes."]}}